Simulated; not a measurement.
{"property": "capture of carriers at a defect's level", "host": "monoclinic HfO₂", "formula": "HfO2", "space_group": "P2_1/c", "defect": "Rh on a site of Hf", "symbol": "Rh_Hf", "level": "(0/-1)", "series": ["Capture at the levels of Rh_Hf in monoclinic HfO₂", "Capture at the (0/-1) level of Rh_Hf in monoclinic HfO₂, alone and with a neighbouring defect", "Capture at the (0/-1) level of defects on a site of Hf in monoclinic HfO₂", "Capture at the (0/-1) level of Rh on a cation's site, in several hosts"], "method": "Every value is calculated by DFT, and not measured, in our plane-wave PAW DFT code. Each is under its method's name: the screened hybrid HSE06; DD-r²SCAN, which is r²SCAN with a share of 1/ε∞ = 0.22 of unscreened exact exchange; the middle-range hybrid HISS; or plain r²SCAN, whose gap is too narrow. The cell has 144 sites, on r²SCAN's lattice, with one mean-value k-point and smooth cutoffs centred on 510 eV (HSE06 and HISS) and 540 eV (DD-r²SCAN and r²SCAN). Each charge's start came from a search of many sites, shapes and spins in r²SCAN and HSE06. HSE06 relaxed those starts. To find two states that a downhill path joins, one charge's structure is then given the other charge and relaxed. Each method relaxed both states at those spins, and followed each along the line through the minima, with closed shells kept unpolarised. Lower electronic states were searched for at both minima's structures, and not at the other points. The points take a looser SCF tolerance than the default, which moved a test's energy by under 0.2 meV. Where the carrier leaves its orbital on the defect, the difference of the two curves is extended as a straight line. Levels have Kumagai and Oba's correction (Phys. Rev. B 89, 195205), and count from that method's own band edges. The ions beyond the cell are added, as a second vibration that a point charge displaces, to the relaxation energies, Huang–Rhys factors, light, barriers and cross-sections. Cross-sections follow Alkauskas, Yan and Van de Walle (Phys. Rev. B 90, 075202), on each method's anharmonic curves. All take HSE06's electron–phonon coupling with the bands within 26 meV of the edge, uncorrected for the cell's charge, and a point charge's Sommerfeld factor at HSE06's harmonic mean mass. That analysis is by our own code. There is no spin–orbit coupling, dispersion term, vibrational entropy or narrowing of the gap by vibrations.", "lab_check": {"result": "This kind missed most of the marks that were set before it was compared with measurements. Only its levels passed. The figures are HSE06's, mostly for Si, Ge and GaN, and no gate oxide or silicon nitride was checked.", "levels": "Passed in HSE06 and DD-r²SCAN, and missed in the other two. 55 of 57 were found, and missed by 0.13 eV on average (10% of the gap), and by up to 0.67. DD-r²SCAN's missed by 0.13, HISS's by 0.18 and r²SCAN's by 0.28. Differences within a host missed by 0.14 eV, which is 90% of their mean size, though those over 0.2 eV had the right sign in 93% of pairs. The only three in oxides (Ga₂O₃ and ZnO) were all about 0.4 eV too shallow (34 to 71% of their depth). HSE06's gaps of GaN and AlN are 8% too narrow, and the other hybrids' 5 to 16% too wide. Oxides' gaps may be further off.", "relaxation_energies": "Missed. 20 were too large by 0.17 eV on average (53% of the measured mean), as an offset and not a factor, and the other hybrids' were larger still. In GaN about 0.07 eV of that comes from how the measured ones are defined. Changes within a host were good to 28%, and those over 0.1 eV had the right sign in 96% of pairs. Ten phonon energies were 37% too low, largely as they leave out the ions beyond the cell.", "light": "Missed. All 16 energies were too low, by 0.45 eV on average (17%; DD-r²SCAN's missed by 12% and HISS's by 11%) and by up to 1.3 in ZnO, though changes over 0.2 eV within a host all had the right sign. Ten widths in GaN were within 11% on average, but their order was unreliable.", "cross_sections": "Missed badly. 30 of 44 got a value. The 16 that release under three times their relaxation energy were off by a median factor of 10, and by up to 10⁵. The other 14 were off by a median factor of about 6,000, and by up to 10¹⁰ or more, nearly all too low, as were all 7 at attractive centres.", "barriers": "Missed. The cross-sections' own had a value for only 11, which missed by 0.02 eV on average, or as much as their size. Of the 16 classical barriers on the curves, 8 were under 0.1 eV, and the rest were 0.12 to 2.3 eV. So a high barrier or a small cross-section here doesn't show that the real capture is slow."}, "known_error": "A random sample, of 69 levels of 25 defects, was repeated in HSE06 in a cell about twice as large, at one k-point. In gaps over 2 eV the levels moved by 0.3% of the gap on average, the relaxation energies by 1.5% of their mean and the barriers by 5% of theirs. In narrower gaps those were 1.3%, 7% and 27%, the last mostly in a few cases. Cross-sections typically moved under twofold, but at worst by over 10⁵ (in Ge). By the later, fuller set of those repeats, about one in nine distances between the minima, and one in seven Huang–Rhys factors, moved by 10% or more. Searching 26 crossings in all coordinates changed their barriers by about 20% of their mean, and lowered 5 by over 0.1 eV. In a small cell, VASP's HSE06 repeated 172 sums of the two relaxation energies to 0.3% of their mean in the wider gaps, and to 0.5% in the narrower. In one more it ended in another electronic state, and was 55% higher. A barrier that rests on an extended curve is rough. Searching 47 defects again, with three times the random moves, found a state that was over 0.1 eV lower at 5 of their 154 stable charges (3%), all in oxides.", "definitions": "Q is the mass-weighted distance along the straight line from the higher charge's minimum (x = 0) to the lower's (x = 1). A charge's relaxation energy is its energy at the other's structure above its own minimum. Its phonon energy is from the cell's curvature along Q about that minimum, and its Huang–Rhys factor counts the phonons in its relaxation. A barrier on the curves is the least classical energy at which the two states meet, with the carrier at its band's edge. Tunnelling or a crossing off the line can make a real activation energy far lower, and a repulsive centre's field adds to it. Marcus's is (released − λ)²/4λ, for the mean relaxation energy λ, where the two are within twofold. A capture is inverted if it releases more than the final charge's relaxation energy. Light's energies are vertical ones, between the level and that band's edge. They're given where they lie in the gap and both charges keep the carrier on the defect, and don't show that it glows. A width is at half height, for a Gaussian. It takes one vibration along the line for all those in the cell, and so is narrower than they would give wherever soft and stiff ones both take part. A cross-section is for direct capture by many phonons alone, into one final structure, and is the coefficient over √(3kT/m), with the density-of-states mass. It leaves out capture through excited or hydrogen-like states, other vibrations, Auger capture and light, so a real one can be far larger. The carrier is taken to be in its band, though many oxides trap holes by themselves. A host's atom between the sites, with an empty site beside it, has sometimes just swung aside by about 1 Å, with its bonds whole. A small v is a vacancy.", "notes_with_values_in_HSE06_unless_they_name_another_method": ["In this host HSE06 traps a hole with no defect, about 0.11 eV from its band's edge. So a defect binds one only by as much as its level is deeper than that."], "band_gap_eV": {"HSE06": 5.72, "DD-r²SCAN": 6.58, "HISS": 6.58, "r²SCAN": 4.59}, "level_above_valence_band_eV": {"HSE06": 1.8, "DD-r²SCAN": 2.19, "HISS": 2.13, "r²SCAN": 1.33}, "distance_between_the_minima_u½Å": {"HSE06": 1.5, "DD-r²SCAN": 1.5, "HISS": 1.42, "r²SCAN": 1.75}, "longest_move_of_an_atom_Å": {"HSE06": 0.11, "DD-r²SCAN": 0.11, "HISS": 0.11, "r²SCAN": 0.16}, "part_of_each_relaxation_energy_from_ions_beyond_the_cell_eV": 0.28, "states": [{"charge": 0, "net_spin_μB": 1, "structure_in_HSE06": "One Rh lies on a 7-fold site of Hf, with 6 O at 1.91 to 2.16 Å.", "relaxation_energy_eV": {"HSE06": 0.79, "DD-r²SCAN": 0.81, "HISS": 0.86, "r²SCAN": 0.73}, "phonon_energy_meV": {"HSE06": 44, "DD-r²SCAN": 45, "HISS": 49, "r²SCAN": 36}, "Huang_Rhys_factor": {"HSE06": 15.0, "DD-r²SCAN": 15.0, "HISS": 15.0, "r²SCAN": 16.0}}, {"charge": -1, "net_spin_μB": 0, "structure_in_HSE06": "One Rh lies 0.30 Å from a 7-fold site of Hf, with 6 O at 1.97 to 2.23 Å.", "relaxation_energy_eV": {"HSE06": 0.83, "DD-r²SCAN": 0.85, "HISS": 0.89, "r²SCAN": 0.8}, "phonon_energy_meV": {"HSE06": 45, "DD-r²SCAN": 45, "HISS": 50, "r²SCAN": 37}, "Huang_Rhys_factor": {"HSE06": 16.0, "DD-r²SCAN": 16.0, "HISS": 16.0, "r²SCAN": 17.0}}], "electron_capture": {"reaction": "Rh_Hf(0) + e⁻ → Rh_Hf(-1)", "centre": "neutral", "energy_released_eV": {"HSE06": 3.92, "DD-r²SCAN": 4.39, "HISS": 4.44, "r²SCAN": 3.26}, "barrier_on_the_curves_eV": {"HSE06": "over 2.5", "DD-r²SCAN": "over 2.5", "HISS": "over 2.5"}, "Marcus's_barrier_eV": {"HSE06": "over 2.5", "DD-r²SCAN": "over 2.5", "HISS": "over 2.5", "r²SCAN": 2.03}, "emitted_light_eV": {"HSE06": 3.09, "DD-r²SCAN": 3.54, "HISS": 3.55, "r²SCAN": 2.45}, "its_width_at_0_K_eV": {"HSE06": 0.52, "DD-r²SCAN": 0.53, "HISS": 0.55, "r²SCAN": 0.5}, "absorbed_light_that_frees_the_carrier_eV": {"HSE06": 4.72, "DD-r²SCAN": 5.2, "HISS": 5.3, "r²SCAN": 3.98}, "doubts_on_the_cross_section": "In HSE06 the capture releases over three times its relaxation energy, where one vibration gives far too little, and other routes usually take over.", "direct_multiphonon_cross_section_at_300_K_cm²": {"HSE06": "under 1e-24", "DD-r²SCAN": "under 1e-24", "HISS": "under 1e-24", "r²SCAN": "under 1e-24"}, "in_HSE06": {"coupling_eV_per_u½Å": 0.01, "coupling_taken_at": "Rh_Hf(-1)", "Sommerfeld_factor_at_300_K": 1.0}}, "hole_capture": {"reaction": "Rh_Hf(-1) + h⁺ → Rh_Hf(0)", "centre": "attractive", "energy_released_eV": {"HSE06": 1.8, "DD-r²SCAN": 2.19, "HISS": 2.13, "r²SCAN": 1.33}, "barrier_rests_on_an_extended_curve_in": "HSE06, DD-r²SCAN, HISS and r²SCAN", "Marcus's_barrier_eV": {"HSE06": 0.3, "DD-r²SCAN": 0.55, "HISS": 0.45, "r²SCAN": 0.1}, "emitted_light_eV": {"HSE06": 1.0, "DD-r²SCAN": 1.38, "HISS": 1.28, "r²SCAN": 0.6}, "its_width_at_0_K_eV": {"HSE06": 0.5, "DD-r²SCAN": 0.5, "HISS": 0.53, "r²SCAN": 0.45}, "absorbed_light_that_frees_the_carrier_eV": {"HSE06": 2.63, "DD-r²SCAN": 3.04, "HISS": 3.02, "r²SCAN": 2.13}, "doubts_on_the_cross_section": "An attractive centre often captures much faster through its hydrogen-like states.", "direct_multiphonon_cross_section_at_300_K_cm²": {"HSE06": 1.1e-17, "DD-r²SCAN": 6e-20, "HISS": 4.5e-19, "r²SCAN": 6.3e-16}, "its_range_among_the_hybrids_in_decades": 2.3, "in_HSE06": {"coupling_eV_per_u½Å": 0.0074, "coupling_taken_at": "Rh_Hf(0)", "Sommerfeld_factor_at_300_K": 15.0, "coefficient_at_300_K_cm³_per_s": 7.4e-11, "cross_section_cm²": {"150 K": 9.2e-18, "450 K": 2.1e-17}, "its_activation_energy_near_300_K_eV": 0.03}}, "agreement_between_methods": {"the_level_lies": {"in the gap's lower half": "HSE06, DD-r²SCAN, HISS and r²SCAN"}, "the_lower_barrier_on_the_curves_is": {"the hole's": "HSE06, DD-r²SCAN, HISS and r²SCAN"}, "the_electron's_capture_is": {"inverted": "HSE06, DD-r²SCAN, HISS and r²SCAN"}, "the_hole's_capture_is": {"inverted": "HSE06, DD-r²SCAN, HISS and r²SCAN"}, "range_of_λ_among_the_hybrids_as_percent_of_its_mean": 7}, "atoms_in_HSE06": {"orbital_that_takes_the_carrier": "By Löwdin's projections at x = 0.5 and one k-point, which can make like atoms differ, it has 70% on Rh1 (mostly d) and 9% on O1 (mostly p), and 0% on the half of the atoms that is furthest from the defect.", "bonds_and_near_distances_that_change_most_Å_from_0_to_-1": ["Hf2–O1 2.088 → 2.004", "O5–Rh1 2.088 → 2.157", "O6–Rh1 2.163 → 2.231", "O1–Rh1 1.905 → 1.971", "O3–Rh1 2.017 → 2.078", "Hf1–O1 2.163 → 2.110"], "columns": "atom | place at x = 0, in Å from the defect's middle | move to x = 1, in Å | moments at x = 0 and 1, in μB | Bader charges likewise", "nearest_atoms": ["Rh1 | 0.00 0.00 0.00 | 0.01 0.03 0.06 | 0.73 0.00 | 1.75 1.45", "O1 | 1.61 1.02 0.11 | 0.11 0.00 -0.01 | 0.10 0.00 | -1.15 -1.22", "O2 | 0.71 -0.78 1.64 | -0.01 0.02 0.08 | 0.00 0.00 | -1.17 -1.21", "O3 | 1.04 -1.48 -0.90 | -0.01 -0.04 0.01 | 0.01 0.00 | -1.21 -1.26", "O4 | -1.09 1.45 0.99 | -0.02 0.04 0.03 | 0.00 0.00 | -1.28 -1.30", "O5 | -1.59 -1.13 0.74 | -0.05 -0.04 0.01 | 0.04 0.00 | -1.29 -1.33", "O6 | -0.72 1.28 -1.59 | -0.02 0.02 -0.02 | 0.01 0.00 | -1.30 -1.33", "O7 | -1.33 -1.25 -1.96 | -0.05 -0.05 -0.07 | 0.05 0.00 | -1.35 -1.36", "Hf1 | 2.43 0.35 2.00 | -0.01 0.01 -0.02 | 0.00 0.00 | 2.77 2.77", "Hf2 | 2.82 2.53 -0.66 | 0.00 -0.02 0.01 | 0.01 0.00 | 2.77 2.76"]}, "curves_in_HSE06": {"columns": "x | Q in u½Å | the cell's energy in eV above its own minimum, of Rh_Hf(0) | of Rh_Hf(-1). Brackets mark a point that the curve leaves out, as one charge's electrons are changing their state there or before it, and a dash one that wasn't obtained.", "points": ["-2.17 | -3.25 | 2.605 | 5.678", "-1.60 | -2.40 | 1.405 | 3.812", "-1.06 | -1.59 | 0.605 | 2.368", "-0.52 | -0.78 | 0.143 | 1.278", "0.00 | 0.00 | 0.000 | 0.550", "0.25 | 0.37 | 0.032 | 0.308", "0.50 | 0.75 | 0.129 | 0.136", "0.75 | 1.12 | 0.289 | 0.034", "1.00 | 1.50 | 0.510 | 0.000", "1.51 | 2.26 | (1.128) | 0.138", "2.06 | 3.09 | (2.014) | 0.597", "2.63 | 3.94 | – | 1.396", "3.23 | 4.84 | – | 2.596"]}, "host_crystal": {"primitive_cell_Å": ["5.1136 0.0000 -0.0068", "0.0000 5.1816 0.0000", "-0.8647 0.0000 5.2237"], "supercell_matrix": [[-1, 2, -1], [1, 2, 1], [2, -1, -1]], "nearest_image_Å": 12.4, "means_over_directions_in_r²SCAN": {"optical_permittivity": 4.55, "static_permittivity": 17.6, "mean_longitudinal_optical_phonon_meV": 83}, "masses_of_one_band_and_valley_in_HSE06": {"electron": {"density_of_states": 1.6, "harmonic_mean": 1.3}, "hole": {"density_of_states": 3.1, "harmonic_mean": 2.7}}}, "run_times": ["HSE06 relaxation and search for lower electronic states in our DFT code, 3 runs (144 atoms): 34 to 64 s each on one H200.", "HSE06 in our DFT code: both charges' relaxations, the points of both curves, and the searches for lower electronic states (144 atoms): 332 s on one H200.", "HSE06 relaxation of the perfect supercell, and band edges in the primitive cell, in our DFT code (144 atoms): 19 s on one H200.", "HSE06 electron–phonon couplings with the band edges in our DFT code (144 atoms): 175 s on one H200.", "DD-r²SCAN in our DFT code: both charges' relaxations, the points of both curves, and the searches for lower electronic states (144 atoms): 345 s on one H200.", "DD-r²SCAN relaxation of the perfect supercell, and band edges in the primitive cell, in our DFT code (144 atoms): 17 s on one H200.", "HISS in our DFT code: both charges' relaxations, the points of both curves, and the searches for lower electronic states (144 atoms): 356 s on one H200.", "HISS relaxation of the perfect supercell, and band edges in the primitive cell, in our DFT code (144 atoms): 49 s on one H200.", "r²SCAN in our DFT code: both charges' relaxations, the points of both curves, and the searches for lower electronic states (144 atoms): 1,445 s on 32 vCPUs (AMD EPYC).", "r²SCAN relaxation of the perfect supercell, and band edges in the primitive cell, in our DFT code (144 atoms): 20 s on 32 vCPUs (AMD EPYC)."]}